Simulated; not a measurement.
{"formula": "In2VF4", "space_group": "I4/mmm", "property": "altermagnetism and spin splitting", "method": {"name": "r²SCAN+U (U = 1 eV on V)", "program": "dft", "known_error": "Its classing of a given order agreed with a second analysis for all 137 antiferromagnets in our tests, so it is as sure as the calculated order and structure."}, "notes": ["In the calculated order, spins are opposed in all of the V–V pairs at 4.14 Å and in none at 5.85 Å. The real crystal's pattern can be another.", "The remaining notes are on the crystal's structure and ground state.", "In our tests on five chlorides and bromides, the gap in r²SCAN with a U was up to 1.5 eV too narrow. We have tested no fluoride, whose gap may be several eV too narrow.", "r²SCAN+U can choose the wrong magnetic order, or give one to a crystal that really has none."], "structure": {"cell": {"a": 4.139, "c": 13.798}, "sites": [["In", "4e", 0, 0, 0.3476], ["V", "2a", 0, 0, 0], ["F", "4c", 0, 0.5, 0], ["F", "4e", 0, 0, 0.1506]], "relaxed_in": "r²SCAN+U (U = 1 eV on V)", "starting_structure": "a calculated one from the Alexandria database"}, "values": {"is_altermagnet": false, "largest_spin_moment_within_a_sphere_μB": 2.24}, "ground_state": {"method": "r²SCAN+U", "program": "dft", "energy_above_hull_meV_per_atom": 121, "magnetic_order": "antiferromagnetic"}, "notes_on_the_results": {"notes": ["It isn't an altermagnet, since a translation takes one spin's atoms to the other's, which makes the two spins' bands the same at every k-point. None of the orders that were searched is one."]}}